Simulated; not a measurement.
{"formula": "CuH", "space_group": "P6_3mc", "property": "the elastic constants, and the bulk, shear and Young's moduli", "method": {"name": "small strains, starting from the crystal as relaxed in r²SCAN+D3", "program": "our DFT code", "run_in": "r²SCAN+D3", "as_run": ["Our DFT code strained the relaxed crystal, in r²SCAN+D3."], "in_general": "The cell is strained slightly along each independent direction, its atoms are relaxed, and the elastic constants are read from the stresses, in the ground state's own method and magnetic order. The moduli are Hill's means for a dense polycrystal at 0 K. They say how a perfect crystal gives at first, and nothing of when it yields or breaks. Our DFT code, VASP or ABINIT gives the forces and stresses, and our own scripts fit the constants to them. Outside our DFT code they also relax the atoms, and they correct VASP's stress for its cutoff."}, "notes": ["Our DFT code strained the relaxed crystal, in r²SCAN+D3."], "structure": {"cell": {"a": 2.807, "c": 4.502}, "sites": [["Cu", "2b", "1/3", "2/3", 0], ["H", "2b", "1/3", "2/3", 0.3803]], "relaxed_in": "r²SCAN+D3", "starting_structure": "a measured one from the Crystallography Open Database"}, "values": {"bulk_modulus_in_GPa": 127, "shear_modulus_in_GPa": 38, "Young's_modulus_in_GPa": 104}, "notes_on_the_results": {"notes": ["Elastic constants in GPa (atoms relaxed under strains of about 1%, x along a and y in the plane of a and b): C₁₁ = 177, C₁₂ = 102, C₁₃ = 101, C₃₃ = 178, C₄₄ = 38.7.", "A polycrystal, by Hill's mean: bulk modulus 127 GPa, shear modulus 38.2 GPa, Young's modulus 104 GPa, Poisson's ratio 0.36."]}, "run_times": {"this_calculation": ["Our DFT code, r²SCAN+D3 relaxation in a fixed cell for the elastic constants, 2 runs (4 atoms, 2,025 k-points, 3 steps): 5 s each on 4 vCPUs (AMD EPYC).", "Our DFT code, r²SCAN+D3 relaxation in a fixed cell for the elastic constants, 2 runs (4 atoms, 2,025 k-points, 3 steps): 7 s each on 16 vCPUs (AMD EPYC).", "Together these used 4.4 vCPU-minutes."]}}